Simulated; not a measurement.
{"material": "amorphous Co₅₉B₃₀Zr₁₁", "nominal_atomic_percent": {"B": 30.0, "Co": 59.0, "Zr": 11.0}, "how_its_cells_were_made": "The learned potential PET-OMat-S 1.0 cooled 4 melts of about 100 atoms (starting temperature 3100 to 3700 K) at 85 to 100 K/ps, with its pressure corrected to DFT's, to 45% of their starting temperature, and then to 300 K in a few ps. VASP, in r²SCAN at one k-point, with collinear spin from a ferromagnetic start, then relaxed each glass's atoms and volume at 0 K. So fast a quench leaves more disorder than a real glass has, and the composition may really crystallise or unmix.", "cell": "Number 1 of 4. One cell's values scatter about the glass's.", "atoms_in_the_cell": {"B": 30, "Co": 58, "Zr": 11}, "structure": {"method": "A learned potential's quench, relaxed in r²SCAN by VASP.", "cubic_cell_side_angstrom": 10.07, "positions_angstrom": {"B": [[6.45, 0.28, 9.5], [7.61, 3.92, 0.47], [1.13, 0.1, 5.7], [4.19, 5.16, 4.93], [8.42, 5.7, 0.23], [6.29, 7.18, 5.01], [3.97, 8.89, 4.59], [5.58, 5.98, 9.14], [6.49, 3.89, 1.91], [6.56, 7.84, 1.85], [0.94, 2.05, 0.25], [5.69, 1.79, 8.9], [9.33, 9.44, 1.86], [4.1, 2.31, 9.49], [4.86, 6.76, 1.96], [2.14, 5.38, 0.93], [8.38, 1.66, 4.17], [4.82, 4.73, 1.49], [7.77, 9.27, 6.37], [9.36, 6.94, 4.13], [5.42, 9.86, 4.08], [3.26, 3.24, 3.82], [8.16, 0.3, 9.32], [0.47, 4.21, 5.07], [2.28, 2.76, 6.85], [5.84, 9.5, 2.31], [3.26, 9.66, 0.69], [1.75, 6.56, 2.09], [1.57, 3.72, 3.62], [8.77, 3.72, 7.91]], "Co": [[6.25, 6.35, 7.24], [1.61, 0.29, 9.46], [5.64, 3.57, 0.0], [2.8, 8.76, 6.32], [0.66, 4.07, 7.18], [6.76, 1.09, 5.24], [2.5, 4.17, 5.38], [9.66, 9.27, 9.99], [8.08, 7.35, 5.81], [7.39, 6.54, 3.35], [0.47, 5.42, 3.23], [1.67, 5.07, 9.14], [0.22, 5.97, 0.91], [2.06, 9.54, 3.92], [2.87, 1.63, 0.91], [7.61, 2.32, 9.23], [0.26, 6.13, 5.87], [8.89, 3.01, 5.8], [8.35, 5.26, 6.81], [5.44, 5.23, 3.26], [3.91, 0.09, 2.61], [5.2, 1.01, 0.75], [2.1, 0.81, 7.28], [4.24, 2.26, 7.48], [1.1, 3.61, 1.5], [6.96, 0.47, 7.62], [0.17, 8.52, 4.99], [1.04, 2.11, 5.34], [9.67, 6.15, 8.57], [6.46, 5.95, 0.94], [8.5, 4.67, 2.07], [4.29, 7.33, 8.16], [7.3, 4.95, 8.85], [3.33, 3.87, 0.46], [1.35, 9.92, 1.63], [2.07, 6.67, 7.27], [5.01, 8.48, 0.59], [1.98, 1.8, 3.04], [8.65, 5.02, 4.55], [3.0, 4.97, 2.71], [3.11, 7.96, 2.12], [6.37, 5.22, 5.34], [5.79, 8.93, 5.93], [8.51, 7.45, 1.36], [4.43, 6.92, 5.8], [9.09, 0.55, 5.77], [9.56, 3.85, 9.74], [0.46, 7.98, 2.64], [9.74, 3.05, 3.52], [4.01, 6.13, 0.27], [10.07, 0.51, 3.56], [5.26, 7.88, 3.52], [7.36, 9.64, 1.06], [4.6, 2.89, 2.41], [6.29, 1.32, 2.93], [2.16, 2.73, 8.85], [7.15, 3.34, 3.81], [4.96, 3.36, 4.92]], "Zr": [[7.28, 7.96, 8.99], [4.24, 9.88, 8.37], [2.36, 6.91, 4.46], [3.68, 1.19, 5.19], [7.84, 9.09, 3.79], [8.77, 1.79, 1.52], [3.88, 4.74, 7.62], [1.96, 7.7, 9.83], [9.81, 1.61, 8.04], [0.08, 8.62, 7.44], [6.61, 3.09, 6.91]]}}, "density": {"method": "The volume that VASP's r²SCAN gave after the learned potential's quench.", "known_error": "Against 31 measured amorphous metals it was 3% high on average, and its root-mean-square error in a change was 9%.", "g_per_cm3": 7.72}}